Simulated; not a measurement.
{"material": "Au(111) on LiF(110) (rock salt structure)", "family": "metal films on oxides and halides", "design": {"metal": "Au(111)", "substrate": "LiF(110)"}, "interface": "Au(111) on LiF(110) (rock salt structure)", "metal_structure": "fcc", "model": "A clean film on a clean face, at 0 K. It is strained to a common cell with at least six of its atoms to a layer, and never to a smaller one or a multiple of that, even where the two lattices match, so it usually meets the face at many different sites. The work of adhesion is the work to part them, or twice the metal's surface energy if that is less. The contact angle follows from it by the Young–Dupré equation.", "method": "r²SCAN+rVV10 with PAW at 450 eV, in the DFT code. The learned potential PET-MAD searched for the face's reconstruction and the film's placing, and DFT relaxed the lowest that it found, with the ceramic's lower half held and the film's outer layers rigid. There is no dipole correction. Each material's crystal and surface energy, and an insulator's band edges, were calculated once beforehand, and aren't among this design's timed runs.", "check_against_measurements": {"summary": "The work of adhesion was compared with published wetting, mostly read at second hand (Harding 1970, Ogino 1973, Li 1992, Gladkikh 2015, and others). Nearly all is of liquid drops, whose works were divided by 0.78, the median ratio of the liquids' measured tensions to the calculated surface energies. On 46 pairs, changes were 0.73 J/m² off, against 0.84 for predicting none, but changes of substrate alone were no better than predicting none, and Fe, Co and Ni on silica came out about 1 J/m² too low. So the least change is supported only for a change of metal. A single contact angle, fitted to all pairs, does better, at 0.60. Pairs that reacted in the laboratory were left out, though some are allowed here, such as Ti on MgO. The angle was not scored, and the height and the barrier are unchecked. Three pairs that were found later, on Y₂O₃ and BaTiO₃, were missed by 0.4 to 0.6 J/m², and leave those figures nearly as they are. Only 16 of the listed crystals were compared, so the rest are unchecked, as are films of Sb, Bi and compounds.", "properties": {"work of adhesion": {"bar": "missed, with an error in a change of 0.73 J/m² where at most 0.45 was allowed, and 73% of signs right where 80% were needed", "least_change_taken_as_resolved": "0.8 J/m²"}}, "failed": {"a work of adhesion's change between two substrates": "an error in a change of 0.68 J/m², against a bar of 0.45 and 0.60 for predicting no change"}}, "work_of_adhesion_J_per_m2": 0.48, "work_to_part_J_per_m2": 0.48, "work_to_part_before_sides_relax_J_per_m2": 0.49, "work_to_part_by_PET_MAD_J_per_m2": 0.12, "given_back_as_sides_relax_J_per_m2": {"film": 0.0, "ceramic": 0.01}, "contact_angle_degrees": 127, "metal_surface_energy_J_per_m2": 1.22, "ceramic_surface_energy_mean_of_both_faces_J_per_m2": 1.05, "first_layer_above_highest_ceramic_atom_angstrom": 2.69, "first_layer_to_nearest_ceramic_atom": {"Au–F": {"least_angstrom": 2.69, "mean_angstrom": 3.04, "film_atoms": 11, "film_atoms_near_the_least": 7, "near_means_within_angstrom": 0.35}, "Au–Li": {"least_angstrom": 2.84, "mean_angstrom": 3.11, "film_atoms": 11, "film_atoms_near_the_least": 7, "near_means_within_angstrom": 0.35}}, "in_the_top_angstrom_of_a_cell_of_the_bare_face": "1 F and 1 Li", "area_angstrom2": 78.1, "film_principal_strains": [0.0201, -0.0434], "angle_as_laid_between_film_shortest_in_plane_bond_and_face_shortest_repeat_degrees": 23.0, "k_mesh": [5, 2, 1], "electron_barrier_with_HSE06_edges_eV": 6.98, "ceramic_HSE06_gap_on_its_mesh_eV": 11.8, "barrier_range_over_the_middle_atoms_eV": 0.21, "barrier_definition": "The bulk's HSE06 conduction edge, lined up on the electrostatic potential at the slab's middle atoms, less the slab's r²SCAN+rVV10 Fermi level. The range is the span of those atoms' line-ups. That span is between single sites of a thin, relaxed slab, and isn't the mean's error. In 173 test designs the innermost atoms alone moved the mean by at most about 0.25 eV.", "bulk_HSE06_and_r2SCAN_edges_seconds_on_16_CPUs": 9, "structure_relaxed_by_PET_MAD": {"cell_angstrom": [[2.81, 3.973, 0.0], [-14.048, 7.946, 0.0], [0.0, 0.0, 28.152]], "elements": ["F", "F", "F", "F", "F", "F", "F", "Li", "Li", "Li", "Li", "Li", "Li", "Li", "F", "F", "F", "F", "F", "F", "F", "Li", "Li", "Li", "Li", "Li", "Li", "Li", "F", "F", "F", "F", "F", "F", "F", "Li", "Li", "Li", "Li", "Li", "Li", "Li", "F", "F", "F", "F", "F", "F", "F", "Li", "Li", "Li", "Li", "Li", "Li", "Li", "F", "F", "F", "F", "F", "F", "F", "Li", "Li", "Li", "Li", "Li", "Li", "Li", "F", "F", "F", "F", "F", "F", "F", "Li", "Li", "Li", "Li", "Li", "Li", "Li", "Au", "Au", "Au", "Au", "Au", "Au", "Au", "Au", "Au", "Au", "Au", "Au", "Au", "Au", "Au", "Au", "Au", "Au", "Au", "Au", "Au", "Au", "Au", "Au", "Au", "Au", "Au", "Au", "Au", "Au", "Au", "Au", "Au", "Au", "Au", "Au", "Au", "Au", "Au", "Au", "Au", "Au", "Au", "Au"], "positions_angstrom": [[-11.241, 9.934, 5.5], [-8.432, 9.934, 5.5], [-5.622, 5.961, 5.5], [-8.432, 5.961, 5.5], [-2.813, 5.961, 5.5], [-0.003, 1.988, 5.5], [-2.813, 1.988, 5.5], [-11.239, 7.94, 5.62], [-8.429, 7.94, 5.62], [-5.62, 3.967, 5.62], [-5.62, 7.94, 5.62], [-2.81, 3.967, 5.62], [-11.239, 11.913, 5.62], [-0.001, 3.967, 5.62], [-9.836, 7.948, 6.854], [-7.026, 7.948, 6.854], [-4.217, 3.974, 6.854], [-4.217, 7.948, 6.854], [-1.407, 3.974, 6.854], [-12.645, 7.948, 6.854], [1.402, 3.974, 6.854], [-9.837, 9.931, 6.802], [-9.837, 5.958, 6.802], [-4.218, 5.958, 6.802], [-7.028, 5.958, 6.802], [-1.409, 5.958, 6.802], [1.401, 1.984, 6.802], [-1.409, 1.984, 6.802], [-11.238, 9.933, 8.314], [-8.428, 9.933, 8.314], [-5.619, 5.96, 8.314], [-8.428, 5.96, 8.314], [-2.81, 5.96, 8.314], [-0.0, 1.987, 8.314], [-2.81, 1.987, 8.314], [-11.238, 7.946, 8.314], [-8.428, 7.946, 8.314], [-5.619, 3.973, 8.314], [-5.619, 7.946, 8.314], [-2.81, 3.973, 8.314], [0.0, 0.0, 8.314], [-0.0, 3.973, 8.314], [-9.837, 7.947, 9.706], [-7.025, 7.947, 9.709], [-4.214, 3.974, 9.703], [-7.026, 3.975, 9.706], [-1.406, 3.975, 9.71], [-12.643, 7.948, 9.71], [1.406, 3.976, 9.706], [-9.834, 9.932, 9.677], [-9.834, 5.959, 9.677], [-4.214, 5.96, 9.668], [-7.023, 5.961, 9.673], [-1.407, 5.96, 9.671], [1.405, 1.988, 9.676], [-1.405, 1.987, 9.675], [-11.24, 9.939, 11.152], [-8.43, 9.931, 11.157], [-5.621, 5.964, 11.145], [-8.435, 5.961, 11.155], [-2.81, 5.963, 11.144], [-0.002, 1.995, 11.156], [-2.808, 1.99, 11.15], [-11.238, 7.948, 11.207], [-8.435, 7.944, 11.21], [-5.62, 3.976, 11.203], [-5.621, 7.948, 11.204], [-2.808, 3.973, 11.202], [2.812, 3.976, 11.208], [0.007, 3.977, 11.208], [-9.838, 7.949, 12.519], [-7.02, 7.937, 12.532], [-4.217, 3.975, 12.511], [-7.023, 3.981, 12.52], [-1.412, 3.984, 12.534], [-12.643, 7.953, 12.526], [1.401, 3.982, 12.52], [-9.834, 9.936, 12.389], [-9.84, 5.962, 12.396], [-4.214, 5.958, 12.37], [-7.026, 5.962, 12.383], [-1.404, 5.966, 12.378], [-12.643, 9.939, 12.391], [-1.404, 1.986, 12.391], [-3.883, 8.742, 15.34], [-4.143, 5.852, 15.375], [-6.184, 10.548, 15.357], [-6.443, 7.666, 15.318], [-11.29, 8.378, 15.323], [-8.739, 9.474, 15.365], [-13.592, 10.175, 15.375], [-11.04, 11.263, 15.326], [-15.892, 11.98, 15.314], [-13.335, 13.066, 15.344], [-15.634, 14.869, 15.349], [-5.782, 6.142, 17.819], [-3.222, 7.227, 17.837], [-8.076, 7.944, 17.832], [-5.525, 9.025, 17.822], [-10.381, 9.748, 17.82], [-7.823, 10.839, 17.833], [-12.672, 11.556, 17.834], [-10.119, 12.632, 17.827], [-14.973, 13.355, 17.819], [-15.231, 10.474, 17.826], [-17.523, 12.275, 17.829], [-4.852, 7.493, 20.285], [-5.107, 4.604, 20.285], [-7.15, 9.299, 20.285], [-7.406, 6.41, 20.285], [-9.449, 11.105, 20.285], [-9.704, 8.216, 20.285], [-11.748, 12.911, 20.285], [-12.003, 10.022, 20.285], [-14.046, 14.717, 20.285], [-14.302, 11.828, 20.285], [-16.6, 13.634, 20.285], [-3.915, 8.818, 22.652], [-4.17, 5.928, 22.652], [-6.214, 10.624, 22.652], [-6.469, 7.734, 22.652], [-11.322, 8.456, 22.652], [-8.768, 9.54, 22.652], [-13.621, 10.262, 22.652], [-11.067, 11.346, 22.652], [-15.919, 12.069, 22.652], [-13.365, 13.152, 22.652], [-15.664, 14.958, 22.652]]}, "structure_relaxed_by_DFT": {"cell_angstrom": [[2.81, 3.973, 0.0], [-14.048, 7.946, 0.0], [0.0, 0.0, 28.152]], "elements": ["F", "F", "F", "F", "F", "F", "F", "Li", "Li", "Li", "Li", "Li", "Li", "Li", "F", "F", "F", "F", "F", "F", "F", "Li", "Li", "Li", "Li", "Li", "Li", "Li", "F", "F", "F", "F", "F", "F", "F", "Li", "Li", "Li", "Li", "Li", "Li", "Li", "F", "F", "F", "F", "F", "F", "F", "Li", "Li", "Li", "Li", "Li", "Li", "Li", "F", "F", "F", "F", "F", "F", "F", "Li", "Li", "Li", "Li", "Li", "Li", "Li", "F", "F", "F", "F", "F", "F", "F", "Li", "Li", "Li", "Li", "Li", "Li", "Li", "Au", "Au", "Au", "Au", "Au", "Au", "Au", "Au", "Au", "Au", "Au", "Au", "Au", "Au", "Au", "Au", "Au", "Au", "Au", "Au", "Au", "Au", "Au", "Au", "Au", "Au", "Au", "Au", "Au", "Au", "Au", "Au", "Au", "Au", "Au", "Au", "Au", "Au", "Au", "Au", "Au", "Au", "Au", "Au"], "positions_angstrom": [[-11.241, 9.934, 5.5], [-8.432, 9.934, 5.5], [-5.622, 5.961, 5.5], [-8.432, 5.961, 5.5], [-2.813, 5.961, 5.5], [-0.003, 1.988, 5.5], [-2.813, 1.988, 5.5], [-11.239, 7.94, 5.62], [-8.429, 7.94, 5.62], [-5.62, 3.967, 5.62], [-5.62, 7.94, 5.62], [-2.81, 3.967, 5.62], [-11.239, 11.913, 5.62], [-0.001, 3.967, 5.62], [-9.836, 7.948, 6.854], [-7.026, 7.948, 6.854], [-4.217, 3.974, 6.854], [-4.217, 7.948, 6.854], [-1.407, 3.974, 6.854], [-12.645, 7.948, 6.854], [1.402, 3.974, 6.854], [-9.837, 9.931, 6.802], [-9.837, 5.958, 6.802], [-4.218, 5.958, 6.802], [-7.028, 5.958, 6.802], [-1.409, 5.958, 6.802], [1.401, 1.984, 6.802], [-1.409, 1.984, 6.802], [-11.238, 9.933, 8.314], [-8.428, 9.933, 8.314], [-5.619, 5.96, 8.314], [-8.428, 5.96, 8.314], [-2.81, 5.96, 8.314], [0.0, 1.987, 8.314], [-2.81, 1.987, 8.314], [-11.238, 7.946, 8.314], [-8.428, 7.946, 8.314], [-5.619, 3.973, 8.314], [-5.619, 7.946, 8.314], [-2.81, 3.973, 8.314], [0.0, 0.0, 8.314], [0.0, 3.973, 8.314], [-9.834, 7.947, 9.684], [-7.025, 7.946, 9.689], [-4.215, 3.972, 9.687], [-7.024, 3.974, 9.688], [-1.406, 3.973, 9.692], [-12.643, 7.947, 9.687], [1.405, 3.974, 9.687], [-9.835, 9.934, 9.666], [-9.835, 5.961, 9.665], [-4.215, 5.96, 9.664], [-7.025, 5.96, 9.664], [-1.405, 5.959, 9.664], [1.405, 1.987, 9.666], [-1.404, 1.986, 9.666], [-11.238, 9.933, 11.127], [-8.43, 9.93, 11.124], [-5.62, 5.964, 11.126], [-8.434, 5.962, 11.124], [-2.814, 5.958, 11.126], [0.002, 1.99, 11.128], [-2.808, 1.984, 11.13], [-11.24, 7.945, 11.163], [-8.434, 7.95, 11.153], [-5.621, 3.975, 11.169], [-5.618, 7.952, 11.162], [-2.816, 3.969, 11.164], [2.81, 3.974, 11.166], [0.005, 3.973, 11.169], [-9.836, 7.946, 12.449], [-7.017, 7.942, 12.46], [-4.216, 3.962, 12.454], [-7.025, 3.989, 12.457], [-1.414, 3.976, 12.467], [-12.642, 7.943, 12.458], [1.405, 3.978, 12.455], [-9.833, 9.927, 12.383], [-9.843, 5.965, 12.382], [-4.219, 5.961, 12.371], [-7.034, 5.971, 12.373], [-1.406, 5.957, 12.371], [-12.638, 9.933, 12.384], [-1.396, 1.983, 12.382], [-3.842, 8.74, 15.143], [-4.101, 5.849, 15.204], [-6.144, 10.535, 15.179], [-6.402, 7.65, 15.122], [-11.249, 8.381, 15.116], [-8.697, 9.471, 15.163], [-13.556, 10.17, 15.178], [-11.001, 11.253, 15.127], [-15.85, 11.986, 15.124], [-13.296, 13.074, 15.164], [-15.598, 14.872, 15.163], [-5.764, 6.14, 17.582], [-3.198, 7.229, 17.6], [-8.052, 7.943, 17.592], [-5.503, 9.015, 17.583], [-10.356, 9.743, 17.577], [-7.8, 10.84, 17.591], [-12.643, 11.552, 17.592], [-10.093, 12.624, 17.583], [-14.949, 13.349, 17.579], [-15.203, 10.473, 17.587], [-17.495, 12.267, 17.594], [-4.889, 7.491, 19.973], [-5.144, 4.601, 19.973], [-7.187, 9.297, 19.973], [-7.443, 6.407, 19.973], [-9.486, 11.103, 19.973], [-9.741, 8.213, 19.973], [-11.785, 12.909, 19.973], [-12.04, 10.019, 19.973], [-14.083, 14.715, 19.973], [-14.339, 11.825, 19.973], [-16.637, 13.631, 19.973], [-3.952, 8.815, 22.34], [-4.208, 5.926, 22.34], [-6.251, 10.621, 22.34], [-6.506, 7.732, 22.34], [-11.359, 8.454, 22.34], [-8.805, 9.538, 22.34], [-13.658, 10.26, 22.34], [-11.104, 11.344, 22.34], [-15.956, 12.066, 22.34], [-13.402, 13.15, 22.34], [-15.701, 14.956, 22.34]]}, "run_times": ["search of a film's placings with PET-MAD (128 atoms): 46 s on 16 vCPUs (Intel Xeon).", "r²SCAN+rVV10 relaxation of a slab, 5 runs (44 to 128 atoms): 44 to 300 s each on 16 vCPUs (AMD EPYC, Intel Xeon).", "r²SCAN+rVV10 levels of a slab (128 atoms): 87 s on 16 vCPUs (AMD EPYC)."]}